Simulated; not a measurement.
{"formula": "EuY2Se4", "space_group": "Pnma", "property": "band gap", "method": {"name": "HSE06, without phonons or spin–orbit coupling", "program": "our DFT code", "known_error": "In our tests on three rock-salt chalcogenides of divalent europium, HSE06's gap was 1 to 1.5 eV narrower than the measured one, and we have no test on its other compounds."}, "notes": ["With divalent europium this gap depends on the code: VASP's is usually about 0.3 eV narrower than our DFT code's.", "HSE06 with spin–orbit coupling isn't set up here for magnets.", "The remaining notes are on the crystal's structure and ground state.", "r²SCAN can make the volume of a compound of divalent Eu 5% too small.", "r²SCAN puts europium's filled 4f states too high, so the real gap may be much wider than r²SCAN's.", "r²SCAN+rVV10 can choose the wrong magnetic order, or give one to a crystal that really has none."], "caution": "The crystal's structure or ground state is in some doubt; see the notes after the results.", "values": {"band_gap_eV": 1.74, "gap_type": "direct", "valence_top_at": "Γ", "conduction_bottom_at": "Γ", "least_direct_gap_eV": 1.74, "band_gap_with_spin_orbit_eV": null}, "structure": {"cell": {"a": 12.409, "b": 4.105, "c": 14.817}, "sites": [["Eu", "4c", 0.2419, 0.25, 0.1645], ["Y", "4c", 0.0656, 0.25, 0.3893], ["Y", "4c", 0.0832, 0.25, 0.9021], ["Se", "4c", 0.091, 0.25, 0.5793], ["Se", "4c", 0.2933, 0.25, 0.8223], ["Se", "4c", 0.3668, 0.25, 0.5312], ["Se", "4c", 0.475, 0.25, 0.2845]], "relaxed_in": "r²SCAN+rVV10", "starting_structure": "a calculated one from the Materials Project"}, "ground_state": {"method": "r²SCAN+rVV10", "program": "our DFT code", "energy_above_hull_meV_per_atom": 0, "band_gap_eV": 0.21, "magnetic_order": "antiferromagnetic", "kind_of_order_is_decided_in_this_method": false}, "notes_on_the_results": {"notes": ["The remaining notes are on the crystal's structure and ground state.", "Learned potentials relaxed some other structures of this formula and put them higher, and DFT didn't calculate them, so one may still be lower.", "The magnetic order is undecided, since the lowest states are too close to rank with confidence."]}, "run_times": {"this_property": ["Our DFT code, HSE06 single point with band energies (28 atoms, 12 k-points, bands at 5 k-points, spin-polarised): 2.2 min on 32 vCPUs (AMD EPYC)."]}}